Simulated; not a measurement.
{"formula": "Hg3SnH4", "space_group": "P-1", "property": "orbital make-up of the electronic states", "method": {"name": "r²SCAN, with Löwdin's projections of the states", "program": "our DFT code", "known_error": "In our tests on 61 crystals, our DFT code and VASP agreed within 0.05 eV on a centre and 1 point on a share nine times in ten, but another choice of orbitals often changes a share by 10 to 60% of itself, and typically moves a centre by 0.1 eV, or by 0.3 for an early metal's d and 0.7 for a metal's p."}, "notes": ["Our DFT code projects the states on free atoms' orbitals, made orthogonal by Löwdin's method, and our own script averages over energy, so counts and shares are approximate.", "A shell's centre is the mean energy of the middle 80% of its filled states, over all its element's atoms, and its marks are the means around their 10% and 90% points. Its count includes its share of the bonds, so a formally empty shell has one too.", "Energies are from the Fermi level, and states are counted down to −12 eV, or −17 for Hg 5d, Sn 5s and Sn 5p. A shell may have gaps between its marks, so its centre is a mean and needn't be a level. Weight in a distant band can pull a mark far out, and the centre too.", "Densities of states are of both spins, and are converged to about 5%, except beside narrow peaks and in dips. Those at the Fermi level are averaged over about 0.1 eV, so beside a steep edge they take in its tail.", "These states are calculated without spin–orbit coupling, which would split Hg 5d and Sn 5p."], "caution": "Some of these results are doubtful; see the notes after them.", "structure": {"cell": {"a": 3.124, "b": 5.672, "c": 8.876, "alpha": 100.9, "beta": 96.14, "gamma": 89.91}, "sites": [["Hg", "1a", 0, 0, 0], ["Hg", "2i", 0.4408, 0.499, 0.6629], ["Sn", "1e", 0.5, 0.5, 0], ["H", "2i", 0.1176, 0.954, 0.329], ["H", "2i", 0.1593, 0.0609, 0.393]], "relaxed_in": "r²SCAN", "starting_structure": "a calculated one from the Alexandria database"}, "values": {"filled_shells": {"Hg 5d": {"electrons_per_atom": 10.0, "centre_eV": -7.2, "lower_mark_eV": -7.9, "upper_mark_eV": -6.7}, "Sn 5s": {"electrons_per_atom": 1.8, "centre_eV": -7.04, "lower_mark_eV": -9.6, "upper_mark_eV": -2.3}, "Sn 5p": {"electrons_per_atom": 2.9, "centre_eV": -3.03, "lower_mark_eV": -7.4, "upper_mark_eV": -0.5}, "H 1s": {"electrons_per_atom": 1.0, "centre_eV": -7.53, "lower_mark_eV": -8.5, "upper_mark_eV": -6.1}}, "states_at_the_fermi_level_per_eV_per_atom": 0.13, "mean_states_per_eV_per_atom_in_ranges_from_the_fermi_level": {"−1.5 to 0 eV": 0.16, "−0.3 to 0 eV": 0.13, "0 to 0.3 eV": 0.15, "0 to 1.5 eV": 0.22}, "shares_at_the_fermi_level_percent": {"Sn 5p": 48, "Sn 5s": 4, "H 1s": 2, "Hg 5d": 2, "the rest": 44}, "states_at_the_fermi_level_per_eV_per_atom_of_its_element": {"Hg 5d": 0.007, "Sn 5s": 0.046, "Sn 5p": 0.5, "H 1s": 0.005}}, "ground_state": {"method": "r²SCAN", "program": "our DFT code", "energy_above_hull_meV_per_atom": 102, "magnetic_order": "none"}, "notes_on_the_results": {"notes": ["Within 1.5 eV of the Fermi level the density of states, per eV and atom and averaged over about 0.1 eV, is highest (0.32) at the upper end of that range. Within 1.5 eV of the Fermi level it is lowest (0.13) at −0.05 eV.", "The rest of the states lies in shells that aren't named, such as most elements' outer s, or in no orbital, as between the atoms. At the Fermi level it is so large that the named shells are a poor description. Most metals' empty p shells aren't projected on, so their neighbours' counts and shares take in part of that weight."]}, "run_times": {"this_property": ["Our DFT code, r²SCAN single point with density of states (8 atoms, 308 k-points, 2,016-point k-mesh for the density of states): 58 s on 16 vCPUs (Intel Xeon)."]}}